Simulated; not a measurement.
{"formula": "NaSrPuCl6", "space_group": "P-31c", "property": "orbital make-up of the electronic states", "method": {"name": "r²SCAN+U (U = 1 eV on Pu), with Löwdin's projections of the states", "program": "dft", "known_error": "We haven't tested it with a U on an f shell, and without a U another choice of orbitals often changes a share by 10 to 60% of itself, and typically moves a centre by 0.1 eV, or by 0.3 for an early metal's d and 0.7 for a metal's p."}, "notes": ["The DFT code projects the states on free atoms' orbitals, made orthogonal by Löwdin's method, and our own script averages over energy, so counts and shares are approximate.", "A shell's centre is the mean energy of the middle 80% of its filled states, over all its element's atoms, and its marks are the means around their 10% and 90% points. Its count includes its share of the bonds, so a formally empty shell has one too.", "Energies are from the valence-band top, and states are counted down to −12 eV, or −17 for Pu 6d and Cl 3p. A shell may have gaps between its marks, so its centre is a mean and needn't be a level. Weight in a distant band can pull a mark far out, and the centre too.", "The U lowers the filled states of the shell that it acts on and raises the empty ones, so these figures depend on its size.", "In reality the 5f states of Pu are much changed by spin–orbit coupling and by correlation, which are left out, so their figures are only a rough guide.", "The shares of the highest filled and the lowest empty state are means over any states that are degenerate with them. Those within 0.3 eV can differ, since a flatter band nearby can outweigh that state.", "The rest of the states lies in shells that aren't named, such as most elements' outer s, or in no orbital, as between the atoms. Most metals' empty p shells aren't projected on, so their neighbours' counts and shares take in part of that weight.", "The empty d shell of Sr is projected on for the shares, and not for the counts.", "The d shells of Sr and Pu are wide enough to take in part of the neighbours' states, so their weight in the filled states can be too high.", "The remaining notes are on the crystal's structure and ground state.", "With spin–orbit coupling a gap in r²SCAN+U is usually too narrow, so it needn't be nearer the real one than the gap without.", "r²SCAN+U can choose the wrong magnetic order, or give one to a crystal that really has none."], "caution": "The crystal's structure or ground state is in some doubt; see the notes after the results.", "structure": {"cell": {"a": 7.041, "c": 12.569}, "sites": [["Na", "2c", "1/3", "2/3", 0.25], ["Sr", "2b", 0, 0, 0], ["Pu", "2d", "2/3", "1/3", 0.25], ["Cl", "12i", 0.0056, 0.3469, 0.6294]], "relaxed_in": "r²SCAN+U (U = 1 eV on Pu)", "starting_structure": "a calculated one from the Alexandria database"}, "values": {"filled_shells": {"Pu 6d": {"electrons_per_atom": 1.8, "centre_eV": null, "lower_mark_eV": null, "upper_mark_eV": -2.6}, "Pu 5f": {"electrons_per_atom": 5.2, "centre_eV": -0.54, "lower_mark_eV": -2.3, "upper_mark_eV": 0.0}, "Cl 3p": {"electrons_per_atom": 5.6, "centre_eV": -2.67, "lower_mark_eV": -3.6, "upper_mark_eV": -1.9}}, "shares_within_0.3_eV_of_the_valence_band_top_percent": {"Pu 5f": 92, "Cl 3p": 7, "the rest": 1}, "shares_within_0.3_eV_of_the_conduction_band_bottom_percent": {"Pu 5f": 93, "Cl 3p": 5, "the rest": 2}, "shares_of_the_highest_filled_state_percent": {"Pu 5f": 99, "Cl 3p": 1}, "shares_of_the_lowest_empty_state_percent": {"Pu 5f": 93, "Cl 3p": 5, "Sr 4d": 1, "the rest": 2}, "other_spins_edge_below_the_valence_band_top_eV": 1.75, "other_spins_edge_above_the_conduction_band_bottom_eV": 1.67, "top_and_bottom_have_opposite_spins": false}, "ground_state": {"method": "r²SCAN+U", "program": "dft", "energy_above_hull_meV_per_atom": 31, "magnetic_order": "ferromagnetic", "kind_of_order_is_decided_in_this_method": false}, "notes_on_the_results": {"notes": ["Part of Pu 6d lies far down, among the s bands, which pull its lower mark down to −14.8 eV, and can pull its centre too, which comes out at −5.84 eV, so neither is given as a value.", "The remaining notes are on the crystal's structure and ground state.", "The ground state's moments on plutonium are the spins alone, without the orbital moments that spin–orbit coupling brings. The real moments on plutonium, and their order, may be quite different, or they may vanish.", "The magnetic order is undecided, since the lowest states are too close to rank with confidence. The spins lie 7.0 Å or more apart and hardly couple, so they would be paramagnetic at all but the lowest temperatures.", "An order of the f orbitals strains the crystal by up to 0.5%, which is averaged out in the structure that is given.", "The electrons with a U may settle in several states, and this is the lowest that a search found in this cell."]}, "run_times": {"this_property": ["r²SCAN+U single point with density of states, 2 runs (18 atoms, 48 k-points, 405-point k-mesh for the density of states, spin-polarised): 2.1 to 3.5 min each on 16 vCPUs (Intel Xeon).", "Of these, the runs added for the analysis of the shells (methods run: r²SCAN+U) used 34 vCPU-minutes.", "Of these, the runs added for the analysis of the band edges (methods run: r²SCAN+U) used 57 vCPU-minutes.", "A calculation may also rest on runs that weren't added for it."]}}